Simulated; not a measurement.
{"material": "PbHfO₃/LaScO₃ on PbHfO₃(001)", "family": "junctions of perovskite oxides", "design": {"substrate": "PbHfO3", "face": "001", "first": "PbHfO3", "second": "LaScO3"}, "junction": "PbHfO₃/LaScO₃ on PbHfO₃(001)", "structure": "perovskite", "substrate": "PbHfO₃", "face": "(001)", "method": {"program": "dft", "version": "0.2.0 for most permittivities and relaxations of superlattices", "settings": "PAW at 520 eV. Each layer is relaxed in r²SCAN as a strained bulk crystal. Its band edges are those of a dielectric-dependent hybrid, which is PBE0 with its share of exact exchange set once to the inverse of the layer's electronic permittivity in r²SCAN. r²SCAN adds the shifts from a finer k-mesh and from spin–orbit coupling. The potentials at the atoms of an r²SCAN superlattice line up the two layers, whose middles are held while the interfaces relax, and the barriers are the mean of its two interfaces'."}, "check_against_measurements": {"summary": "The barrier for holes was compared with five measured junctions (Schafranek et al., 2011; Treske et al., 2015; Baniecki et al., 2017; Kim et al., 2019; Hoffmann et al., 2026), which are too few for a verdict. Two of the five are photoemission values that their authors think 0.3 and 0.4 eV too small, and two more junctions were left out since laboratories disagree. Its mean error was 0.58 eV in a value, more than the measured values' mean size of 0.34 eV, and 0.43 eV in a change between two junctions, which beats predicting no change (0.73 eV) only through one of the five. Two barriers calculated as 1.1 eV were measured as 0.16 and 0.30 eV, and one calculated as −0.54 eV as 0.15 eV. HSE06, which hadn't been chosen beforehand, did better on the same five, with 0.37 eV in a value and 0.16 eV in a change. The barrier for electrons did worse than predicting no change, with a mean error of 1.2 eV on six junctions, whose values were derived from valence offsets and gaps, or from tunnelling fits that their authors call underestimates (Kim et al., 2017 and 2019; Cho et al., 2021). Alloys and the gaps are unchecked.", "properties": {"barrier for holes": {"bar": "missed, with too few cases, an error in a change of 0.43 eV, against a bar of 0.35 and 0.73 for predicting no change, and an error in a value of 0.58 eV, against a bar of 0.17", "least_change_taken_as_resolved": "0.75 eV"}}, "failed": {"barrier for electrons": "an error in a change of 0.83 eV, against a bar of 0.13 and 0.27 for predicting no change"}}, "warnings": "An alloy is one small ordered cell, the interfaces are undoped, and the atoms don't vibrate. Whether a layer could be grown, or would relax its strain, separate or take another structure, is untested. Each bulk layer keeps a centre of inversion, so a ferroelectric is calculated unpolarised. The superlattice's free planes can polarise. In five junctions with a titanate, barring their moves in the plane changed the r²SCAN line-up by up to 0.05 eV. Relaxed in the DFT code's r²SCAN, eleven alloys' lattice constants lay from 0.1% below to 0.8% above the interpolated ones, so an alloy's strains can be out by that much. Two B cations in equal amounts are in rock-salt order, whose gap may be far from a random alloy's. The layers share an AO plane at one interface and a BO₂ plane at the other, and the barriers are the mean of the two. Those planes leave no charge even where the cations' valences differ, so any electron gas is left out.", "definitions": "The barrier for electrons is the second layer's conduction edge less the first's, and that for holes is the first's valence edge less the second's. Of the four methods, the last is the result, and the only one that the check against measurements speaks of. The substrate only sets the lattice in the plane. Strain is positive under tension, against a lattice that in an alloy is interpolated linearly between calculated ones.", "barriers_from_the_first_layer_into_the_second_eV": {"r²SCAN": {"electrons": 0.834, "holes": 0.414}, "HSE06": {"electrons": 1.343, "holes": 0.664}, "dielectric-dependent hybrid": {"electrons": 1.417, "holes": 0.84}, "that hybrid with spin–orbit coupling": {"electrons": 1.793, "holes": 0.811}}, "calculated_alignment": "straddling (type I)", "layers": [{"material": "PbHfO₃", "is_an_ordered_model_of_an_alloy": false, "strains_along_the_cell_vectors_in_the_plane_percent": [0.0, 0.0], "principal_strains_in_the_plane_percent": [0.0, 0.0], "strain_along_the_growth_percent": -0.1, "mean_bonds_A": {"Hf–O": 2.089}, "mean_B_O_B_angles_degrees": {"in the plane": 159.4, "across the plane": 159.1}, "electronic_permittivity_r2scan": 5.77, "share_of_exact_exchange": 0.173, "orbitals_of_the_edges_r2scan": {"valence": {"O 2p": 0.765, "Pb 6s": 0.226}, "conduction": {"O 2s": 0.151, "O 2p": 0.065, "Hf 5s": 0.009, "Hf 6s": 0.007, "Hf 5d": 0.074, "Pb 6p": 0.692}}, "gap_eV": {"r²SCAN": 3.124, "HSE06": 3.696, "dielectric-dependent hybrid": 3.843, "that hybrid with spin–orbit coupling": 3.484}, "structure_before_relaxing_A": {"symbols": ["O", "O", "O", "O", "O", "O", "O", "O", "O", "O", "O", "O", "Hf", "Hf", "Hf", "Hf", "Pb", "Pb", "Pb", "Pb"], "cell": [[5.814, 0.0, 0.0], [0.0, 5.814, 0.0], [0.0, 0.0, 8.222]], "positions": [[1.30815, 1.59885, -0.205556], [4.21515, 1.30815, 0.205556], [1.59885, 4.50585, -0.205556], [4.50585, 4.21515, 0.205556], [0.290692, 0.0, 2.0555], [2.616308, 2.907, 2.0555], [1.30815, 1.59885, 4.316556], [4.21515, 1.30815, 3.905444], [1.59885, 4.50585, 4.316556], [4.50585, 4.21515, 3.905444], [-0.290692, 0.0, 6.1665], [3.197692, 2.907, 6.1665], [0.0, 0.0, 0.0], [2.907, 2.907, 0.0], [0.0, 0.0, 4.111], [2.907, 2.907, 4.111], [2.907, 0.0, 2.0555], [0.0, 2.907, 2.0555], [2.907, 0.0, 6.1665], [0.0, 2.907, 6.1665]]}, "structure_after_relaxing_A": {"symbols": ["O", "O", "O", "O", "O", "O", "O", "O", "O", "O", "O", "O", "Hf", "Hf", "Hf", "Hf", "Pb", "Pb", "Pb", "Pb"], "cell": [[5.814, 0.0, 0.0], [0.0, 5.814, 0.0], [0.0, 0.0, 8.213996]], "positions": [[1.283316, 1.622323, 7.927614], [4.190316, 1.284677, 0.286381], [1.623684, 4.529323, 7.927614], [4.530684, 4.191677, 0.286381], [0.377226, 0.03562, 2.053499], [2.529774, 2.94262, 2.053499], [1.283316, 1.622323, 4.393379], [4.190316, 1.284677, 3.820616], [1.623684, 4.529323, 4.393379], [4.530684, 4.191677, 3.820616], [5.436774, -0.03562, 6.160497], [3.284226, 2.87138, 6.160497], [0.0, -0.0, 0.0], [2.907, 2.907, 0.0], [0.0, -0.0, 4.106998], [2.907, 2.907, 4.106998], [2.946276, -0.061024, 2.053499], [-0.039276, 2.845976, 2.053499], [2.867724, 0.061024, 6.160497], [0.039276, 2.968024, 6.160497]]}}, {"material": "LaScO₃", "is_an_ordered_model_of_an_alloy": false, "strains_along_the_cell_vectors_in_the_plane_percent": [1.41, 1.41], "principal_strains_in_the_plane_percent": [1.41, 1.41], "strain_along_the_growth_percent": -1.21, "mean_bonds_A": {"Sc–O": 2.118}, "mean_B_O_B_angles_degrees": {"in the plane": 149.7, "across the plane": 145.7}, "electronic_permittivity_r2scan": 4.63, "share_of_exact_exchange": 0.216, "orbitals_of_the_edges_r2scan": {"valence": {"O 2p": 0.976, "La 5p": 0.006, "La 5d": 0.01}, "conduction": {"O 2p": 0.02, "Sc 3d": 0.629, "La 5d": 0.095, "La 4f": 0.255}}, "gap_eV": {"r²SCAN": 4.372, "HSE06": 5.703, "dielectric-dependent hybrid": 6.1, "that hybrid with spin–orbit coupling": 6.088}, "structure_before_relaxing_A": {"symbols": ["O", "O", "O", "O", "O", "O", "O", "O", "O", "O", "O", "O", "Sc", "Sc", "Sc", "Sc", "La", "La", "La", "La"], "cell": [[5.814, 0.0, 0.0], [0.0, 5.814, 0.0], [0.0, 0.0, 8.039042]], "positions": [[1.30815, 1.59885, -0.200993], [4.21515, 1.30815, 0.200993], [1.59885, 4.50585, -0.200993], [4.50585, 4.21515, 0.200993], [0.290675, 0.0, 2.009761], [2.616325, 2.907, 2.009761], [1.30815, 1.59885, 4.220514], [4.21515, 1.30815, 3.818528], [1.59885, 4.50585, 4.220514], [4.50585, 4.21515, 3.818528], [-0.290675, 0.0, 6.029282], [3.197675, 2.907, 6.029282], [0.0, 0.0, 0.0], [2.907, 2.907, 0.0], [0.0, 0.0, 4.019521], [2.907, 2.907, 4.019521], [2.907, 0.0, 2.009761], [0.0, 2.907, 2.009761], [2.907, 0.0, 6.029282], [0.0, 2.907, 6.029282]]}, "structure_after_relaxing_A": {"symbols": ["O", "O", "O", "O", "O", "O", "O", "O", "O", "O", "O", "O", "Sc", "Sc", "Sc", "Sc", "La", "La", "La", "La"], "cell": [[5.814, 0.0, 0.0], [0.0, 5.814, 0.0], [0.0, 0.0, 8.008581]], "positions": [[1.198601, 1.718396, 7.590051], [4.105601, 1.188604, 0.41853], [1.708399, 4.625396, 7.590051], [4.615399, 4.095604, 0.41853], [0.585265, 0.19568, 2.002145], [2.321735, 3.10268, 2.002145], [1.198601, 1.718396, 4.422821], [4.105601, 1.188604, 3.58576], [1.708399, 4.625396, 4.422821], [4.615399, 4.095604, 3.58576], [5.228735, -0.19568, 6.006436], [3.492265, 2.71132, 6.006436], [0.0, 0.0, 0.0], [2.907, 2.907, 0.0], [-0.0, 0.0, 4.004291], [2.907, 2.907, 4.004291], [2.95584, -0.242503, 2.002145], [-0.04884, 2.664497, 2.002145], [2.85816, 0.242503, 6.006436], [0.04884, 3.149503, 6.006436]]}}], "superlattice": {"thicknesses_A": {"LaScO₃": 22.0, "PbHfO₃": 26.7}, "atoms_held": [1, 3, 6, 8, 11, 14, 17, 20, 23, 26, 29, 31, 34, 36, 39, 42, 45, 48, 51, 53, 56, 59, 63, 66, 70, 73, 76, 79, 82, 85, 89, 92, 95, 98, 102, 105, 108, 111, 115, 118], "structure_before_relaxing_A": {"symbols": ["O", "O", "O", "O", "O", "O", "O", "O", "O", "O", "O", "O", "O", "O", "O", "O", "O", "O", "O", "O", "O", "O", "O", "O", "O", "O", "O", "O", "O", "O", "O", "O", "O", "Sc", "Sc", "Sc", "Sc", "Sc", "Sc", "Sc", "Sc", "Sc", "Sc", "Sc", "La", "La", "La", "La", "La", "La", "La", "La", "La", "La", "La", "O", "O", "O", "O", "O", "O", "O", "O", "O", "O", "O", "O", "O", "O", "O", "O", "O", "O", "O", "O", "O", "O", "O", "O", "O", "O", "O", "O", "O", "O", "O", "O", "O", "O", "O", "O", "O", "O", "O", "Hf", "Hf", "Hf", "Hf", "Hf", "Hf", "Hf", "Hf", "Hf", "Hf", "Hf", "Hf", "Hf", "Pb", "Pb", "Pb", "Pb", "Pb", "Pb", "Pb", "Pb", "Pb", "Pb", "Pb", "Pb", "Pb"], "cell": [[5.814, 0.0, 0.0], [0.0, 5.814, 0.0], [0.0, 0.0, 48.719085]], "positions": [[1.198601, 1.718396, 48.300555], [1.198601, 1.718396, 7.590051], [1.198601, 1.718396, 15.598632], [4.105601, 1.188604, 8.427111], [4.105601, 1.188604, 16.435692], [1.708399, 4.625396, 48.300555], [1.708399, 4.625396, 7.590051], [1.708399, 4.625396, 15.598632], [4.615399, 4.095604, 8.427111], [4.615399, 4.095604, 16.435692], [0.585265, 0.19568, 2.002145], [0.585265, 0.19568, 10.010726], [0.585265, 0.19568, 18.019307], [2.321735, 3.10268, 2.002145], [2.321735, 3.10268, 10.010726], [2.321735, 3.10268, 18.019307], [1.198601, 1.718396, 4.422821], [1.198601, 1.718396, 12.431402], [1.198601, 1.718396, 20.439983], [4.105601, 1.188604, 3.58576], [4.105601, 1.188604, 11.594341], [4.105601, 1.188604, 19.602922], [1.708399, 4.625396, 4.422821], [1.708399, 4.625396, 12.431402], [1.708399, 4.625396, 20.439983], [4.615399, 4.095604, 3.58576], [4.615399, 4.095604, 11.594341], [4.615399, 4.095604, 19.602922], [5.228735, 5.61832, 6.006436], [5.228735, 5.61832, 14.015017], [3.492265, 2.71132, 6.006436], [3.492265, 2.71132, 14.015017], [3.492265, 2.71132, 22.023598], [0.0, 0.0, -0.0], [0.0, 0.0, 8.008581], [0.0, 0.0, 16.017162], [2.907, 2.907, 8.008581], [2.907, 2.907, 16.017162], [0.0, 0.0, 4.004291], [0.0, 0.0, 12.012872], [0.0, 0.0, 20.021453], [2.907, 2.907, 4.004291], [2.907, 2.907, 12.012872], [2.907, 2.907, 20.021453], [2.95584, 5.571497, 2.002145], [2.95584, 5.571497, 10.010726], [2.95584, 5.571497, 18.019307], [5.76516, 2.664497, 2.002145], [5.76516, 2.664497, 10.010726], [5.76516, 2.664497, 18.019307], [2.85816, 0.242503, 6.006436], [2.85816, 0.242503, 14.015017], [0.04884, 3.149503, 6.006436], [0.04884, 3.149503, 14.015017], [0.04884, 3.149503, 22.023598], [1.283316, 1.622323, 23.790715], [1.283316, 1.622323, 32.004711], [1.283316, 1.622323, 40.218707], [4.190316, 1.284677, 24.363478], [4.190316, 1.284677, 32.577474], [4.190316, 1.284677, 40.79147], [4.190316, 1.284677, 0.286381], [1.623684, 4.529323, 23.790715], [1.623684, 4.529323, 32.004711], [1.623684, 4.529323, 40.218707], [4.530684, 4.191677, 24.363478], [4.530684, 4.191677, 32.577474], [4.530684, 4.191677, 40.79147], [4.530684, 4.191677, 0.286381], [0.377226, 0.03562, 26.130596], [0.377226, 0.03562, 34.344592], [0.377226, 0.03562, 42.558588], [2.529774, 2.94262, 26.130596], [2.529774, 2.94262, 34.344592], [2.529774, 2.94262, 42.558588], [1.283316, 1.622323, 28.470476], [1.283316, 1.622323, 36.684472], [1.283316, 1.622323, 44.898468], [4.190316, 1.284677, 27.897713], [4.190316, 1.284677, 36.111709], [4.190316, 1.284677, 44.325705], [1.623684, 4.529323, 28.470476], [1.623684, 4.529323, 36.684472], [1.623684, 4.529323, 44.898468], [4.530684, 4.191677, 27.897713], [4.530684, 4.191677, 36.111709], [4.530684, 4.191677, 44.325705], [5.436774, 5.77838, 22.023598], [5.436774, 5.77838, 30.237594], [5.436774, 5.77838, 38.45159], [5.436774, 5.77838, 46.665586], [3.284226, 2.87138, 30.237594], [3.284226, 2.87138, 38.45159], [3.284226, 2.87138, 46.665586], [0.0, 0.0, 24.077097], [0.0, 0.0, 32.291093], [0.0, 0.0, 40.505089], [2.907, 2.907, 24.077097], [2.907, 2.907, 32.291093], [2.907, 2.907, 40.505089], [2.907, 2.907, 0.0], [0.0, 0.0, 28.184095], [0.0, 0.0, 36.398091], [0.0, 0.0, 44.612087], [2.907, 2.907, 28.184095], [2.907, 2.907, 36.398091], [2.907, 2.907, 44.612087], [2.946276, 5.752976, 26.130596], [2.946276, 5.752976, 34.344592], [2.946276, 5.752976, 42.558588], [5.774724, 2.845976, 26.130596], [5.774724, 2.845976, 34.344592], [5.774724, 2.845976, 42.558588], [2.867724, 0.061024, 22.023598], [2.867724, 0.061024, 30.237594], [2.867724, 0.061024, 38.45159], [2.867724, 0.061024, 46.665586], [0.039276, 2.968024, 30.237594], [0.039276, 2.968024, 38.45159], [0.039276, 2.968024, 46.665586]]}, "structure_after_relaxing_A": {"symbols": ["O", "O", "O", "O", "O", "O", "O", "O", "O", "O", "O", "O", "O", "O", "O", "O", "O", "O", "O", "O", "O", "O", "O", "O", "O", "O", "O", "O", "O", "O", "O", "O", "O", "Sc", "Sc", "Sc", "Sc", "Sc", "Sc", "Sc", "Sc", "Sc", "Sc", "Sc", "La", "La", "La", "La", "La", "La", "La", "La", "La", "La", "La", "O", "O", "O", "O", "O", "O", "O", "O", "O", "O", "O", "O", "O", "O", "O", "O", "O", "O", "O", "O", "O", "O", "O", "O", "O", "O", "O", "O", "O", "O", "O", "O", "O", "O", "O", "O", "O", "O", "O", "Hf", "Hf", "Hf", "Hf", "Hf", "Hf", "Hf", "Hf", "Hf", "Hf", "Hf", "Hf", "Hf", "Pb", "Pb", "Pb", "Pb", "Pb", "Pb", "Pb", "Pb", "Pb", "Pb", "Pb", "Pb", "Pb"], "cell": [[5.814, 0.0, 0.0], [0.0, 5.814, 0.0], [0.0, 0.0, 48.719085]], "positions": [[1.201516, 1.751442, 48.53674], [1.198601, 1.718396, 7.590051], [1.194021, 1.720792, 15.594499], [4.105601, 1.188604, 8.427111], [4.095342, 1.179872, 16.426078], [1.758669, 4.65535, 48.536416], [1.708399, 4.625396, 7.590051], [1.708054, 4.626982, 15.60242], [4.615399, 4.095604, 8.427111], [4.612337, 4.097188, 16.437839], [0.545917, 0.179731, 2.023231], [0.585265, 0.19568, 10.010726], [0.573764, 0.19756, 18.010488], [2.364521, 3.075738, 2.013125], [2.321735, 3.10268, 10.010726], [2.338431, 3.091398, 18.009705], [1.193656, 1.72869, 4.413581], [1.198601, 1.718396, 12.431402], [1.10494, 1.790137, 20.354032], [4.10222, 1.190401, 3.609848], [4.105601, 1.188604, 11.594341], [4.095021, 1.197418, 19.594273], [1.72088, 4.634917, 4.409775], [1.708399, 4.625396, 12.431402], [1.65905, 4.588055, 20.344541], [4.621519, 4.088192, 3.617012], [4.615399, 4.095604, 11.594341], [4.605477, 4.094857, 19.646732], [5.229769, 5.617103, 6.014727], [5.228735, 5.61832, 14.015017], [3.491393, 2.710221, 6.015272], [3.492265, 2.71132, 14.015017], [3.422353, 2.871373, 22.056763], [0.016197, -0.060146, -0.001585], [0.0, 0.0, 8.008581], [-0.006818, 0.004047, 16.013758], [2.907, 2.907, 8.008581], [2.909333, 2.901168, 16.013812], [-0.009595, -0.00311, 4.0128], [0.0, 0.0, 12.012872], [-0.002108, 0.013512, 20.002644], [2.920533, 2.911661, 4.026812], [2.907, 2.907, 12.012872], [2.879481, 2.872998, 20.013068], [2.930498, 5.590116, 2.01711], [2.95584, 5.571497, 10.010726], [2.944672, 5.555865, 18.013854], [5.775392, 2.65405, 2.019345], [5.76516, 2.664497, 10.010726], [5.770763, 2.675348, 18.028779], [2.860064, 0.242261, 6.011522], [2.85816, 0.242503, 14.015017], [0.048583, 3.149225, 6.009907], [0.04884, 3.149503, 14.015017], [0.013041, 3.157071, 21.960091], [1.237914, 1.658883, 23.690205], [1.283316, 1.622323, 32.004711], [1.282943, 1.63725, 40.216797], [4.173983, 1.281217, 24.354215], [4.190316, 1.284677, 32.577474], [4.233537, 1.339163, 40.787351], [4.172389, 1.314796, 0.460762], [1.525899, 4.450924, 23.716717], [1.623684, 4.529323, 32.004711], [1.626066, 4.546189, 40.218458], [4.539726, 4.16815, 24.319411], [4.530684, 4.191677, 32.577474], [4.48808, 4.244515, 40.781844], [4.517689, 4.18379, 0.476697], [0.311385, -0.129959, 26.124436], [0.377226, 0.03562, 34.344592], [0.378617, 0.126506, 42.550755], [2.587907, 2.775465, 26.125785], [2.529774, 2.94262, 34.344592], [2.531402, 3.02837, 42.548107], [1.358575, 1.542153, 28.482653], [1.283316, 1.622323, 36.684472], [1.309294, 1.621493, 44.836914], [4.201722, 1.286655, 27.93381], [4.190316, 1.284677, 36.111709], [4.296182, 1.403931, 44.308098], [1.546649, 4.449062, 28.480962], [1.623684, 4.529323, 36.684472], [1.615818, 4.537568, 44.841498], [4.509191, 4.203475, 27.932158], [4.530684, 4.191677, 36.111709], [4.428258, 4.303889, 44.317004], [5.383683, 5.638221, 22.056923], [5.431854, 5.72424, 30.240353], [5.436774, 5.77838, 38.45159], [5.522059, 6.000242, 46.657064], [3.288983, 2.810017, 30.239587], [3.284226, 2.87138, 38.45159], [3.198256, 3.046568, 46.668277], [-0.006971, 0.072572, 24.059495], [0.0, 0.0, 32.291093], [-0.006611, -0.013162, 40.500365], [2.898488, 2.945778, 24.050726], [2.907, 2.907, 32.291093], [2.912244, 2.897185, 40.496062], [2.902354, 2.871604, -0.013691], [0.008973, 0.04301, 28.196207], [0.0, 0.0, 36.398091], [-0.01086, -0.054332, 44.605709], [2.900925, 2.953098, 28.192222], [2.907, 2.907, 36.398091], [2.91284, 2.865803, 44.583368], [2.985664, 6.038862, 26.156614], [2.946276, 5.752976, 34.344592], [2.92623, 5.609607, 42.555597], [5.757719, 3.144581, 26.12275], [5.774724, 2.845976, 34.344592], [5.781727, 2.683528, 42.554311], [2.862333, 0.097697, 21.912424], [2.876571, 0.166746, 30.239219], [2.867724, 0.061024, 38.45159], [2.832983, -0.224877, 46.643532], [0.036556, 3.066618, 30.24013], [0.039276, 2.968024, 38.45159], [0.050688, 2.603545, 46.643479]]}}, "run_times": ["r²SCAN relaxation of a strained layer in the DFT code, 4 runs (20 atoms): 27 to 121 s each on 16 vCPUs (AMD EPYC).", "r²SCAN bands and permittivity of a strained layer in the DFT code, 2 runs (20 atoms): 128 to 174 s each on 16 vCPUs (Intel Xeon).", "r²SCAN, HSE06, dielectric-dependent hybrid and spin–orbit levels of a strained layer in the DFT code, 2 runs (20 atoms): 133 to 195 s each on 16 vCPUs (AMD EPYC).", "r²SCAN relaxation of the superlattice (120 atoms): 749 s on 16 vCPUs (Intel Xeon)."]}